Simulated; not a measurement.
{"formula": "BaAg2SiSe2S2", "space_group": "Fmm2", "property": "band gap under pressure", "method": {"name": "r²SCAN+rVV10, from cells of slightly less and more volume with the shape and atoms relaxed, at 0 K", "program": "dft", "known_error": "In our tests of r²SCAN on nine mostly stiff crystals without moments, the gap's dE/d ln V was on average 1.0 eV from the measured one and its dE/dP 7 meV per GPa, though a soft crystal's error per GPa can be many times that."}, "notes": ["The remaining notes are on the crystal's structure and ground state.", "r²SCAN+rVV10 puts Cu's and Ag's filled d levels too high, so such a compound's gap is typically 0.6 to 1.1 eV too narrow, and can close."], "caution": "Some of these results are doubtful; see the notes after them.", "structure": {"cell": {"a": 9.644, "b": 9.908, "c": 8.085}, "sites": [["Ag", "8b", 0.25, 0.25, 0], ["Ba", "4a", 0, 0, 0.2348], ["Si", "4a", 0, 0, 0.7247], ["Se", "8c", 0, 0.1892, 0.8845], ["S", "8d", 0.184, 0, 0.5807]], "relaxed_in": "r²SCAN+rVV10", "starting_structure": "a calculated one from the Open Quantum Materials Database"}, "values": {"gap_slope_with_pressure_meV_per_GPa": -13.3, "gap_slope_with_log_volume_eV": 0.64, "least_direct_gap_slope_with_log_volume_eV": 3.4, "hydrostatic_bulk_modulus_GPa": 48.5}, "ground_state": {"method": "r²SCAN+rVV10", "program": "dft", "energy_above_hull_meV_per_atom": 15, "band_gap_eV": 1.01, "magnetic_order": "none"}, "notes_on_the_results": {"notes": ["With 2% less and more volume (steps of 0.02 in ln V), and the shape and atoms relaxed, the pressure changes by +1.01 and −0.93 GPa, which is a bulk modulus of 48.5 GPa. Each 1% of volume changes a by 0.20%, b by 0.15% and c by 0.65%.", "The r²SCAN+rVV10 gap changes by −14 meV when squeezed and by +12 meV when stretched, so dE/d ln V is 0.64 eV and dE/dP is −13.3 meV per GPa.", "The least direct gap changes by −68 meV when squeezed and by +69 meV when stretched, so its dE/d ln V is 3.40 eV and its dE/dP is −70.2 meV per GPa.", "Its elastic constants didn't settle whether the structure is mechanically stable, and these results are for it with its symmetry kept.", "A slope of under 1 eV in the volume is within the method's error, so even its sign is unsure."]}, "run_times": {"this_property": ["r²SCAN+rVV10 relaxation in a fixed cell, 6 runs (8 atoms, 6×6×6 k-mesh): from 10 s (4 steps) to 27 s (3 steps) on 16 vCPUs (Intel Xeon), summing to 1.8 min.", "r²SCAN+rVV10 single point with band energies, 3 runs (8 atoms, 4×4×4 k-mesh, bands at 48 k-points): 24 s each on 4 vCPUs (Intel Xeon), summing to 72 s.", "Together these used 33 vCPU-minutes."]}}